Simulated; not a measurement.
{"material": "TiNi₂Ga on α-Ga₂O₃(0001)", "family": "contacts to zinc oxide and gallium oxide", "design": {"semiconductor": "alpha-Ga2O3", "face": "(0001)", "contact": "TiNi2Ga"}, "name": "TiNi₂Ga on α-Ga₂O₃(0001)", "semiconductor": "alpha-Ga2O3", "semiconductor_face": "(0001)", "contact": "TiNi2Ga", "contact_structure": "relaxed from COD 1522461", "contact_space_group": "Fm-3m", "spin": "none, so any magnetic order is left out", "terminating_element": null, "segregated_element": null, "method": "Periodic cells of alternating semiconductor and contact, each with two interfaces and its own orientation of the contact, which takes the strain. The learned potential PET-MAD chose each cell's endings and arrangement. Our DFT code then relaxed all but the semiconductor's middle in r²SCAN (PAW, 480 eV). A barrier joins r²SCAN's Fermi level to the bulk's HSE06 band edges through the electrostatic potential in that middle, with spin–orbit coupling in the valence edge. It and the interface energy are means of the cell's two interfaces. The interface energy is against the bulk semiconductor and the strained contact, whose strain energy is the learned potential's, at the chemical potentials given, which are in the middle of any range that is left free, and against the pure element for any added atoms. That with no reservoir has each cell at the potentials that favour it least, of those that the two crystals allow. A relaxation has settled once its forces are under 0.12 eV/Å and the next step promises under 0.03 eV, or once they are under 0.35 eV/Å and two steps have gained under 0.03 eV.", "check_against_measurements": {"summary": "This method failed its comparison with measurements on such contacts. Against published electron barriers of 28 contacts on ZnO and β-Ga₂O₃, it was 0.57 eV off (root mean square), and 0.28 eV too low on average. The difference between two contacts was 0.75 eV off, which is worse than the 0.25 eV of predicting none, as it makes barriers vary with the metal far more than measured ones do. Compounds and interface energies are unchecked. That comparison came before the search was made to favour stoichiometric faces, and a rerun of most of its cases was still worse than predicting none. The calculated gaps of ZnO and β-Ga₂O₃ are only 2.50 and 4.19 eV, against a measured 3.35 (as quoted in Allen's thesis, University of Canterbury, 2008) and 4.88 (as quoted by Mock et al., Physical Review B 96, 245205, 2017), so hole barriers are probably too low. So these values are this method's, and aren't known to be a real contact's.", "properties": {}}, "notes": ["every interface is clean and at 0 K; the search lets the outer 3 to 4 Å of each crystal mix, which for a reactive metal can take up most or all of the contact, as that may be only 11 Å thick", "the search is short and can miss the lowest arrangement, and the barriers have no image lowering or band bending", "the k-mesh is shifted to leave out the zone's centre, so states at a band's very edge aren't sampled; a negative barrier means that the Fermi level lies in the band, and its size is rough", "VASP supplied the band edges' small steps from the k-mesh to the true extrema, and the spin–orbit shift", "in choosing the cells, any more or less O than a stoichiometric face has was priced at whichever end of the semiconductor's range of chemical potentials favours it least"], "caution": "Some of these results are doubtful; see the notes after them.", "electron_barrier_eV": 0.61, "hole_barrier_eV": 4.02, "hse06_band_gap_eV": 4.62, "interface_energy_J_per_m2": -0.47, "interface_energy_with_no_reservoir_J_per_m2": 1.29, "values_are": "means over the cells", "cells_without_a_result": 0, "barrier_standard_error_eV": 0.7, "barrier_standard_error_is": "from the difference between a cell's two interfaces", "chemical_potentials_against_the_elements_eV": {"Ga": -0.75, "O": -2.95, "Ti": -0.75, "Ni": -0.37}, "cells": [{"contact_face": "(111)", "contact_strains_percent": [4.7, 4.7], "area_angstrom2": 64.5, "formula": "Ga69Ni32O90Ti22", "electron_barrier_eV": 0.61, "hole_barrier_eV": 4.02, "interface_energy_J_per_m2": -0.47, "rough_electron_barriers_at_the_semiconductors_upper_and_lower_faces_from_the_field_in_its_middle_eV": [1.31, -0.09], "depth_of_the_deepest_atom_whose_bonding_differs_from_the_bulks_angstrom": 3.8, "k_mesh": [4, 4, 1], "largest_force_eV_per_angstrom": 0.157, "relaxation_settled": true, "thickest_mixed_layer_angstrom": 0.0, "contact_atoms": 70, "contact_atoms_over_3.6_angstrom_from_the_semiconductors": 42, "structure_from_the_learned_potential": {"lattice_angstrom": [[0.0, 8.633, 0.0], [-7.476, -4.317, 0.0], [3.07, -0.982, 36.474]], "species": ["Ti", "Ti", "Ti", "Ti", "Ni", "Ni", "Ni", "Ni", "Ga", "Ga", "Ga", "Ga", "Ni", "Ni", "Ni", "Ni", "Ti", "Ti", "Ti", "Ti", "Ti", "O", "O", "O", "O", "O", "O", "O", "O", "O", "Ga", "Ga", "Ga", "Ga", "Ga", "Ga", "O", "O", "O", "O", "O", "O", "O", "O", "O", "Ga", "Ga", "Ga", "Ga", "Ga", "Ga", "O", "O", "O", "O", "O", "O", "O", "O", "O", "Ga", "Ga", "Ga", "Ga", "Ga", "Ga", "O", "O", "O", "O", "O", "O", "O", "O", "O", "Ga", "Ga", "Ga", "Ga", "Ga", "Ga", "O", "O", "O", "O", "O", "O", "O", "O", "O", "Ga", "Ga", "Ga", "Ga", "Ga", "Ga", "O", "O", "O", "O", "O", "O", "O", "O", "O", "Ga", "Ga", "Ga", "Ga", "Ga", "Ga", "O", "O", "O", "O", "O", "O", "O", "O", "O", "Ga", "Ga", "Ga", "Ga", "Ga", "Ga", "O", "O", "O", "O", "O", "O", "O", "O", "O", "Ga", "Ga", "Ga", "Ga", "Ga", "Ga", "O", "O", "O", "O", "O", "O", "O", "O", "O", "Ga", "Ga", "Ga", "Ga", "Ga", "O", "O", "O", "O", "O", "O", "O", "O", "Ti", "O", "Ti", "Ti", "Ti", "Ti", "Ni", "Ni", "Ni", "Ni", "Ga", "Ga", "Ga", "Ga", "Ni", "Ni", "Ni", "Ni", "Ti", "Ti", "Ti", "Ti", "Ni", "Ni", "Ni", "Ni", "Ga", "Ga", "Ga", "Ga", "Ni", "Ni", "Ni", "Ni", "Ti", "Ti", "Ti", "Ti", "Ni", "Ni", "Ni", "Ni", "Ga", "Ga", "Ga", "Ga", "Ni", "Ni", "Ni", "Ni"], "cartesian_positions_angstrom": [[-2.395, 4.422, -16.349], [-6.175, 2.308, -16.056], [-2.416, 0.124, -16.086], [-6.194, -2.004, -15.969], [-3.833, 2.371, -15.2], [-3.669, -2.089, -15.184], [0.088, 4.398, -14.952], [-0.016, 0.157, -14.81], [-1.109, 6.536, -14.673], [-4.884, 0.145, -14.415], [-5.079, 4.601, -14.35], [-1.319, 2.236, -14.569], [-2.603, 4.371, -14.044], [-6.395, -1.959, -13.627], [-2.377, -0.119, -13.737], [-6.113, 2.382, -13.627], [-2.963, 6.297, -12.716], [-3.885, 2.93, -12.616], [-0.903, 4.069, -12.504], [-0.019, 0.036, -12.254], [-5.042, -0.037, -11.909], [-6.681, 2.822, -11.582], [-1.606, 5.724, -11.476], [-1.72, -0.11, -11.381], [-6.649, -2.809, -11.402], [-4.091, 1.472, -11.244], [-6.793, -0.012, -11.226], [-4.05, -1.563, -11.237], [-1.565, 2.812, -11.307], [-4.303, 4.096, -11.179], [-0.002, 5.901, -10.353], [-2.38, 1.37, -10.334], [-5.058, 5.647, -10.349], [-2.538, -1.45, -9.816], [-0.008, 2.899, -9.861], [-4.876, 2.889, -9.748], [-0.793, 7.108, -9.073], [-5.926, 1.48, -9.078], [-5.752, -1.56, -9.068], [-3.251, 0.106, -9.031], [-3.466, 5.718, -9.045], [-0.744, 4.478, -9.024], [-0.916, 1.432, -9.043], [-3.172, 2.719, -8.978], [-5.764, 4.406, -8.997], [-2.463, 4.323, -8.147], [-4.99, -0.008, -8.15], [-0.006, 0.001, -8.119], [-0.006, 5.733, -7.518], [-4.976, 5.747, -7.52], [-2.498, 1.459, -7.499], [-4.217, -1.311, -6.79], [-6.487, -0.017, -6.793], [-6.724, 2.994, -6.788], [-4.247, 1.314, -6.782], [-1.746, 5.643, -6.781], [-1.518, -0.001, -6.782], [-4.0, 4.294, -6.781], [-1.708, 3.019, -6.763], [-6.719, -3.004, -6.768], [0.01, 2.874, -5.89], [-2.495, -1.437, -5.894], [-4.991, 2.878, -5.894], [-4.982, 0.003, -5.294], [-7.479, -4.315, -5.282], [-2.491, 4.313, -5.292], [-3.241, -0.122, -4.531], [-0.764, 1.569, -4.521], [-3.469, 2.866, -4.527], [-5.736, 4.192, -4.528], [-3.259, 5.885, -4.529], [-5.957, -1.445, -4.528], [-0.746, 4.196, -4.526], [-5.752, 1.57, -4.53], [-0.977, 7.188, -4.526], [-2.492, 1.439, -3.657], [-4.984, -2.878, -3.657], [0.0, 5.755, -3.657], [0.0, 2.878, -3.064], [-2.492, -1.439, -3.064], [-4.984, 2.878, -3.064], [-6.72, 0.128, -2.24], [-1.736, 2.75, -2.24], [-6.498, -2.878, -2.24], [-1.736, 0.128, -2.24], [-4.228, -1.567, -2.24], [-1.513, 5.755, -2.24], [-4.228, 4.445, -2.24], [-6.72, 2.75, -2.24], [-4.005, 1.439, -2.24], [-4.984, 0.0, -1.417], [-7.476, -4.316, -1.417], [-2.492, 4.316, -1.417], [-2.492, 1.439, -0.823], [-4.984, 5.755, -0.823], [-7.476, 1.439, -0.823], [-0.757, 1.311, 0.0], [-5.741, -1.311, 0.0], [-0.979, 4.316, 0.0], [-3.249, 5.627, 0.0], [-0.757, 7.322, 0.0], [-3.471, 0.0, 0.0], [-5.741, 1.311, 0.0], [-3.249, 3.006, 0.0], [-5.963, 4.316, 0.0], [0.0, 2.878, 0.823], [-2.492, -1.439, 0.823], [-4.984, 2.878, 0.823], [-4.984, 0.0, 1.417], [-7.476, -4.316, 1.417], [-2.492, 4.316, 1.417], [-4.228, 1.567, 2.24], [-6.72, -0.128, 2.24], [-4.005, -1.439, 2.24], [-6.72, -2.75, 2.24], [-1.736, -0.128, 2.24], [-6.498, 2.878, 2.24], [-1.736, 5.884, 2.24], [-4.228, 4.188, 2.24], [-1.513, 2.878, 2.24], [-2.492, 1.439, 3.064], [-4.984, -2.878, 3.064], [0.0, 5.755, 3.064], [0.0, 2.878, 3.657], [-2.492, -1.439, 3.657], [-4.984, 2.878, 3.657], [-5.719, -1.548, 4.506], [-3.269, 0.125, 4.5], [-5.97, 1.428, 4.459], [-0.785, 7.057, 4.519], [-5.724, 4.443, 4.497], [-0.957, 1.454, 4.558], [-3.246, 2.731, 4.532], [-0.769, 4.415, 4.533], [-3.46, 5.769, 4.524], [-4.996, 0.03, 5.267], [-7.46, -4.335, 5.499], [-2.509, 4.314, 5.252], [-2.525, 1.405, 5.897], [-4.922, -2.864, 5.87], [-0.032, 5.745, 5.866], [-6.771, 2.904, 6.694], [-6.565, -3.047, 6.73], [-1.563, 0.077, 6.766], [-6.503, -0.022, 6.698], [-4.051, 4.233, 6.725], [-1.771, 5.569, 6.785], [-4.277, 1.322, 6.798], [-1.71, 2.927, 6.873], [-4.162, -1.316, 6.9], [-7.395, -1.56, 7.238], [-2.323, 7.236, 7.509], [-5.157, 2.884, 7.581], [-2.647, 4.192, 8.032], [-5.019, 0.047, 8.112], [-6.24, -1.343, 8.93], [-6.064, 1.48, 8.965], [-3.599, 5.686, 9.003], [-6.018, 4.108, 9.067], [-3.636, 2.862, 9.045], [-1.346, 7.104, 9.213], [-1.341, 4.48, 9.327], [-3.654, 0.019, 9.44], [-5.324, -2.953, 9.592], [-1.051, 1.894, 9.783], [-7.051, 2.716, 9.837], [-2.842, 1.562, 10.116], [-0.08, 3.579, 10.278], [-2.286, 5.904, 10.479], [-3.91, -0.738, 11.363], [-4.113, 3.62, 11.488], [-0.417, 1.51, 11.622], [-0.325, 5.703, 11.786], [-5.371, 1.433, 12.043], [-5.391, -2.796, 12.153], [-1.592, -0.62, 12.319], [-1.771, 3.708, 12.47], [-6.602, 3.54, 12.683], [-2.987, 1.507, 12.713], [-6.694, -0.698, 12.827], [-2.964, 5.983, 12.978], [-4.245, 3.721, 13.779], [-4.242, -0.586, 13.74], [-0.469, 1.472, 13.911], [-0.531, 5.861, 14.094], [-5.482, 1.674, 14.467], [-1.82, 3.635, 14.877], [-5.394, -2.639, 14.563], [-1.885, -0.62, 14.766], [-6.767, -0.689, 15.343], [-3.087, 1.494, 15.378], [-6.726, 3.713, 15.348], [-3.073, 5.778, 15.498], [-0.752, 1.214, 16.376], [-4.29, -0.726, 16.278], [-0.739, 5.445, 16.466], [-4.258, 3.6, 16.316], [-1.787, -0.885, 17.175], [-5.587, -2.868, 17.039], [-1.796, 3.404, 17.274], [-5.59, 1.46, 16.938], [-6.613, -0.616, 17.765], [-3.149, 1.167, 17.894], [-6.659, 3.627, 17.87], [-3.078, 5.506, 17.999], [-0.585, 1.29, 18.805], [-4.262, -0.92, 18.83], [-0.566, 5.711, 18.842], [-4.282, 3.411, 18.862], [-1.86, -0.777, 19.672], [-5.498, -3.132, 19.444], [-1.84, 3.551, 19.716], [-5.516, 1.268, 19.34]]}, "structure_relaxed_in_r2scan": {"lattice_angstrom": [[0.0, 8.633, 0.0], [-7.476, -4.317, 0.0], [2.992, -1.083, 36.247]], "species": ["Ti", "Ti", "Ti", "Ti", "Ni", "Ni", "Ni", "Ni", "Ga", "Ga", "Ga", "Ga", "Ni", "Ni", "Ni", "Ni", "Ti", "Ti", "Ti", "Ti", "Ti", "O", "O", "O", "O", "O", "O", "O", "O", "O", "Ga", "Ga", "Ga", "Ga", "Ga", "Ga", "O", "O", "O", "O", "O", "O", "O", "O", "O", "Ga", "Ga", "Ga", "Ga", "Ga", "Ga", "O", "O", "O", "O", "O", "O", "O", "O", "O", "Ga", "Ga", "Ga", "Ga", "Ga", "Ga", "O", "O", "O", "O", "O", "O", "O", "O", "O", "Ga", "Ga", "Ga", "Ga", "Ga", "Ga", "O", "O", "O", "O", "O", "O", "O", "O", "O", "Ga", "Ga", "Ga", "Ga", "Ga", "Ga", "O", "O", "O", "O", "O", "O", "O", "O", "O", "Ga", "Ga", "Ga", "Ga", "Ga", "Ga", "O", "O", "O", "O", "O", "O", "O", "O", "O", "Ga", "Ga", "Ga", "Ga", "Ga", "Ga", "O", "O", "O", "O", "O", "O", "O", "O", "O", "Ga", "Ga", "Ga", "Ga", "Ga", "Ga", "O", "O", "O", "O", "O", "O", "O", "O", "O", "Ga", "Ga", "Ga", "Ga", "Ga", "O", "O", "O", "O", "O", "O", "O", "O", "Ti", "O", "Ti", "Ti", "Ti", "Ti", "Ni", "Ni", "Ni", "Ni", "Ga", "Ga", "Ga", "Ga", "Ni", "Ni", "Ni", "Ni", "Ti", "Ti", "Ti", "Ti", "Ni", "Ni", "Ni", "Ni", "Ga", "Ga", "Ga", "Ga", "Ni", "Ni", "Ni", "Ni", "Ti", "Ti", "Ti", "Ti", "Ni", "Ni", "Ni", "Ni", "Ga", "Ga", "Ga", "Ga", "Ni", "Ni", "Ni", "Ni"], "cartesian_positions_angstrom": [[-2.253, 4.599, -16.268], [-6.075, 2.445, -15.959], [-2.306, 0.203, -15.983], [-6.198, -1.891, -15.795], [-3.552, 2.646, -15.298], [-3.722, -1.846, -15.019], [0.374, 4.509, -14.533], [0.016, 0.196, -14.68], [-1.058, 6.581, -14.613], [-4.627, 0.567, -14.431], [-5.032, 4.684, -14.313], [-1.226, 2.333, -14.435], [-2.569, 4.493, -13.966], [-6.41, -2.027, -13.424], [-2.31, -0.086, -13.563], [-6.156, 2.523, -13.532], [-2.951, 6.369, -12.675], [-3.868, 2.878, -12.661], [-0.918, 4.156, -12.41], [0.018, 0.048, -12.181], [-5.148, -0.095, -12.054], [-6.616, 2.867, -11.334], [-1.642, 5.8, -11.311], [-1.736, -0.098, -11.335], [-6.63, -2.766, -11.301], [-4.15, 1.461, -11.228], [-6.808, 0.013, -11.128], [-4.071, -1.535, -11.202], [-1.53, 2.819, -11.197], [-4.273, 4.098, -11.176], [-0.017, 5.886, -10.262], [-2.439, 1.394, -10.336], [-5.005, 5.628, -10.338], [-2.515, -1.445, -9.869], [-0.01, 2.859, -9.87], [-4.958, 2.859, -9.875], [-0.812, 7.092, -8.97], [-5.947, 1.48, -8.97], [-5.766, -1.575, -8.988], [-3.248, 0.089, -8.989], [-3.464, 5.743, -8.994], [-0.747, 4.446, -8.938], [-0.955, 1.421, -8.975], [-3.246, 2.706, -8.951], [-5.753, 4.405, -8.951], [-2.494, 4.296, -8.179], [-4.994, -0.01, -8.16], [-0.003, -0.005, -8.12], [-0.016, 5.724, -7.501], [-4.987, 5.75, -7.544], [-2.5, 1.441, -7.534], [-4.231, -1.317, -6.741], [-6.491, -0.012, -6.726], [-6.738, 2.991, -6.724], [-4.237, 1.296, -6.732], [-1.751, 5.625, -6.721], [-1.52, 0.002, -6.724], [-4.007, 4.308, -6.738], [-1.733, 3.001, -6.722], [-6.719, -3.017, -6.719], [-0.002, 2.867, -5.896], [-2.5, -1.44, -5.9], [-4.988, 2.873, -5.907], [-4.985, -0.003, -5.308], [-7.479, -4.321, -5.292], [-2.495, 4.314, -5.315], [-3.25, -0.13, -4.49], [-0.758, 1.565, -4.484], [-3.473, 2.873, -4.492], [-5.74, 4.185, -4.489], [-3.253, 5.882, -4.489], [-5.963, -1.442, -4.488], [-0.756, 4.189, -4.49], [-5.744, 1.566, -4.491], [-0.982, 7.191, -4.485], [-2.492, 1.439, -3.657], [-4.984, -2.878, -3.657], [0.0, 5.755, -3.657], [0.0, 2.878, -3.064], [-2.492, -1.439, -3.064], [-4.984, 2.878, -3.064], [-6.72, 0.128, -2.24], [-1.736, 2.75, -2.24], [-6.498, -2.878, -2.24], [-1.736, 0.128, -2.24], [-4.228, -1.567, -2.24], [-1.513, 5.755, -2.24], [-4.228, 4.445, -2.24], [-6.72, 2.75, -2.24], [-4.005, 1.439, -2.24], [-4.984, 0.0, -1.417], [-7.476, -4.316, -1.417], [-2.492, 4.316, -1.417], [-2.492, 1.439, -0.823], [-4.984, 5.755, -0.823], [-7.476, 1.439, -0.823], [-0.757, 1.311, 0.0], [-5.741, -1.311, 0.0], [-0.979, 4.316, 0.0], [-3.249, 5.627, 0.0], [-0.757, 7.322, 0.0], [-3.471, 0.0, 0.0], [-5.741, 1.311, 0.0], [-3.249, 3.006, 0.0], [-5.963, 4.316, 0.0], [0.0, 2.878, 0.823], [-2.492, -1.439, 0.823], [-4.984, 2.878, 0.823], [-4.984, 0.0, 1.417], [-7.476, -4.316, 1.417], [-2.492, 4.316, 1.417], [-4.228, 1.567, 2.24], [-6.72, -0.128, 2.24], [-4.005, -1.439, 2.24], [-6.72, -2.75, 2.24], [-1.736, -0.128, 2.24], [-6.498, 2.878, 2.24], [-1.736, 5.884, 2.24], [-4.228, 4.188, 2.24], [-1.513, 2.878, 2.24], [-2.492, 1.439, 3.064], [-4.984, -2.878, 3.064], [0.0, 5.755, 3.064], [0.0, 2.878, 3.657], [-2.492, -1.439, 3.657], [-4.984, 2.878, 3.657], [-5.719, -1.538, 4.451], [-3.27, 0.134, 4.447], [-5.965, 1.413, 4.425], [-0.775, 7.056, 4.477], [-5.724, 4.451, 4.462], [-0.973, 1.44, 4.503], [-3.239, 2.749, 4.492], [-0.774, 4.428, 4.5], [-3.463, 5.763, 4.483], [-4.988, 0.022, 5.267], [-7.477, -4.34, 5.503], [-2.506, 4.324, 5.26], [-2.511, 1.402, 5.886], [-4.929, -2.849, 5.861], [-0.051, 5.757, 5.897], [-6.722, 2.926, 6.624], [-6.606, -3.012, 6.644], [-1.584, 0.036, 6.727], [-6.537, -0.023, 6.702], [-4.022, 4.269, 6.708], [-1.772, 5.64, 6.778], [-4.264, 1.349, 6.709], [-1.694, 2.951, 6.806], [-4.198, -1.291, 6.785], [-7.399, -1.577, 7.337], [-2.391, 7.312, 7.696], [-5.123, 2.909, 7.553], [-2.566, 4.243, 8.006], [-5.02, 0.084, 8.05], [-6.094, -1.364, 8.919], [-5.871, 1.597, 8.885], [-3.344, 5.8, 8.97], [-5.884, 4.224, 8.96], [-3.517, 2.924, 9.053], [-1.121, 7.128, 9.276], [-1.168, 4.408, 9.237], [-3.435, -0.05, 9.105], [-5.084, -2.934, 9.618], [-0.95, 1.815, 9.563], [-6.856, 2.821, 9.888], [-2.72, 1.496, 9.951], [0.039, 3.44, 10.27], [-1.935, 5.772, 10.466], [-3.965, -0.767, 11.349], [-4.051, 3.623, 11.326], [-0.414, 1.37, 11.464], [0.08, 5.444, 11.696], [-5.1, 1.398, 11.916], [-5.535, -2.981, 12.144], [-1.682, -0.673, 12.25], [-1.733, 3.617, 12.35], [-6.664, 3.383, 12.508], [-2.827, 1.447, 12.518], [-6.596, -0.88, 12.831], [-3.149, 5.751, 12.694], [-4.323, 3.578, 13.667], [-4.235, -0.685, 13.661], [-0.49, 1.413, 13.774], [-0.818, 5.849, 13.798], [-5.904, 1.423, 14.209], [-1.949, 3.701, 14.728], [-5.439, -2.768, 14.524], [-1.892, -0.568, 14.713], [-6.824, -0.732, 15.244], [-3.084, 1.515, 15.236], [-6.769, 3.607, 15.224], [-3.084, 5.829, 15.402], [-0.63, 1.291, 16.223], [-4.244, -0.685, 16.21], [-0.497, 5.678, 16.211], [-4.195, 3.714, 16.21], [-1.796, -0.819, 17.074], [-5.547, -2.856, 16.978], [-1.749, 3.538, 17.094], [-5.489, 1.503, 16.726], [-6.592, -0.536, 17.619], [-3.098, 1.366, 17.76], [-6.686, 3.566, 17.729], [-3.046, 5.642, 17.928], [-0.606, 1.316, 18.602], [-4.249, -0.836, 18.726], [-0.537, 5.698, 18.676], [-4.269, 3.526, 18.712], [-1.915, -1.023, 19.542], [-5.643, -3.093, 19.381], [-1.81, 3.53, 19.518], [-5.458, 1.375, 19.175]]}}], "notes_on_the_results": {"notes": ["at electron barriers under 0.27 eV the Fermi level is inside r²SCAN's own conduction band, whose electrons may hold the barrier up", "a negative interface energy may mean that the two crystals gain by reacting, or may come from where a free chemical potential was put in its range. The barrier is that of the arrangements found, and another search could give a different one", "the search could add or remove atoms at the chemical potentials given, as if from a reservoir, and the interface energy includes what that gained; had the two crystals been their only source, with pure elements left over, the same cells would give 1.29 J/m², or less if those elements reacted in turn"]}, "run_times": ["structure search with the learned potential PET-MAD (213 atoms): 1,003 s on 16 vCPUs (AMD EPYC).", "r²SCAN relaxation in our DFT code (213 atoms): 1,483 s on 16 vCPUs (Intel Xeon).", "r²SCAN single point in our DFT code (213 atoms): 3,455 s on 16 vCPUs (Intel Xeon)."]}